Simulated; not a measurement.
{"material": "6 layers of BN, stacked as Ab Bc Ca Ab Ca Bc", "series": ["6 layers of BN: the stacking changes"], "method": "Plane-wave PAW DFT in VASP, with static nuclei and a dipole correction, for a free-standing stack. It's relaxed in r²SCAN+rVV10 at 550 eV and 15×15 k-points, and again in each of rev-vdW-DF2, optB86b-vdW and LDA, on that method's own lattice. The lattice is the lone layer's. HSE06-D3(BJ) gives single points on the r²SCAN+rVV10 structures, at 450 eV and 9×9 k-points. Levels are generalised Kohn–Sham ones, on the mesh and the lines of symmetry, or for HSE06 on its mesh and at the main method's edges and valleys. Spin–orbit coupling is left out unless it's named, and starts with spin were tried in r²SCAN+rVV10. Each layer's type of structure is assumed, and it may never have been made in that form. The stacking is chosen, and keeps its threefold symmetry. It needn't be the lowest. The FFT grids are set by hand, so that compared runs share them, and VASP warns wherever one is under its accurate size.", "definitions": "A stacking's letters are its planes' sites from the bottom, with capitals for the anions and a space between layers. Two layers are parallel if the sites run the same way from the first plane of each to its second. The binding energy is against the layers alone on the same lattice, per area of one interface, and a spacing is between the facing planes of atoms. The potential's step is the electrostatic potential in the vacuum above less that below, and so is positive where the dipole points up. An electron's vacuum level is that much higher below than above. The polarisation is the dipole per area, which is ε₀ times the step. The moved electrons are those that cross the middle of a gap as the layers are put together.", "known_errors": ["Against measurements, r²SCAN+rVV10's mean absolute error, as a share of their mean, is 16% for the steps of BN's and four dichalcogenides' parallel stacks of 2 to 6 layers (chiefly Wang et al., arXiv:2108.07659, and Cao et al., arXiv:2407.20303; 14 values, mostly too low; 18% in changes between like cases, with 13 of 16 the right way; mark met); 0.3% for hexagonal layers' lattice constants, against their bulk crystals' (11 values, mostly too high; 2.2% in changes between like cases, with 53 of 53 the right way; mark met); 1.6% for the distances between layers' middles, against their bulk crystals' (13 values, mostly too high; 3.4% in changes between like cases, with 67 of 67 the right way; mark met). The marks are our own, and were set beforehand.", "r²SCAN+rVV10's steps are 10% off measured ones in bilayers and 20% in thicker stacks, for BN and dichalcogenides. It puts MoS₂'s above those of WS₂, MoSe₂ and WSe₂, where the one study of all four puts it lowest.", "The LDA has no long-range dispersion. Its binding energies in an early sample of bilayers differ from r²SCAN+rVV10's by 34% (144 cases, mostly below, and 50% at worst).", "Band edges and gaps weren't checked against measurements. These methods' gaps, HSE06's included, are usually under a free layer's quasiparticle gap."], "layers": [{"layer": "BN", "structure": "a flat honeycomb", "r²SCAN+rVV10": {"own_lattice_constant_A": 2.498, "strain_percent": 0.0, "size_of_its_own_step_V": 0.0}}], "each_layer_against_the_one_below": ["parallel", "parallel", "parallel", "parallel", "parallel"], "lattice_constant_A": {"r²SCAN+rVV10": 2.498, "rev-vdW-DF2": 2.509, "optB86b-vdW": 2.51, "LDA": 2.489}, "binding_energy_meV_per_A2": {"r²SCAN+rVV10": 21.7, "LDA": 10.27}, "spacings_from_the_bottom_A": {"r²SCAN+rVV10": [3.277, 3.263, 3.26, 3.263, 3.277], "rev-vdW-DF2": [3.272, 3.261, 3.26, 3.261, 3.272], "optB86b-vdW": [3.258, 3.25, 3.248, 3.249, 3.258], "LDA": [3.228, 3.233, 3.232, 3.232, 3.228]}, "potential's_step_mV": {"r²SCAN+rVV10": 125.1, "rev-vdW-DF2": 141.8, "optB86b-vdW": 146.3, "LDA": 147.7, "HSE06-D3(BJ)": 118.8}, "methods_agree_on_its_sign": "yes", "polarisation_pC_per_m": {"r²SCAN+rVV10": 1.108, "rev-vdW-DF2": 1.256, "optB86b-vdW": 1.295, "LDA": 1.308, "HSE06-D3(BJ)": 1.052}, "rise_of_the_mean_potential_at_the_atoms_from_each_layer_to_the_next_mV": {"r²SCAN+rVV10": [143.2, 126.7, 121.0, -122.5, -143.2], "rev-vdW-DF2": [163.0, 143.3, 136.0, -137.3, -163.1], "rev-vdW-DF2 with spin–orbit coupling": [163.0, 143.3, 136.0, -137.4, -163.0], "optB86b-vdW": [163.1, 147.4, 140.1, -141.1, -163.3], "LDA": [163.4, 147.9, 141.7, -141.8, -163.5], "HSE06": [134.5, 119.7, 114.4, -115.3, -134.1]}, "electrons_moved_up_across_each_gap_1e12_per_cm2": {"r²SCAN+rVV10": [-3.27, -3.22, -3.26, 3.24, 3.27]}, "gap_eV": {"r²SCAN+rVV10": 4.595, "rev-vdW-DF2": 3.951, "rev-vdW-DF2 with spin–orbit coupling": 3.951, "optB86b-vdW": 3.958, "LDA": 3.824, "HSE06": 5.351}, "valence_and_conduction_edges_against_the_vacuum_above_eV": {"r²SCAN+rVV10": [-5.969, -1.373], "rev-vdW-DF2": [-5.897, -1.945], "rev-vdW-DF2 with spin–orbit coupling": [-5.897, -1.945], "optB86b-vdW": [-5.862, -1.904], "LDA": [-5.989, -2.165], "HSE06": [-6.506, -1.155]}, "their_places": {"r²SCAN+rVV10": ["K, with 100%, 0%, 0%, 0%, 0% and 0% on the layers from the bottom", "M, with 2%, 10%, 22%, 47%, 14% and 4% on the layers from the bottom"], "rev-vdW-DF2 with spin–orbit coupling": ["K, with 100%, 0%, 0%, 0%, 0% and 0% on the layers from the bottom", "M, with 2%, 9%, 21%, 50%, 15% and 4% on the layers from the bottom"], "HSE06": ["K, with 100%, 0%, 0%, 0%, 0% and 0% on the layers from the bottom", "M, with 2%, 11%, 22%, 45%, 15% and 5% on the layers from the bottom"]}, "r²SCAN+rVV10_structure": {"cell_A": [[2.1632, -1.2489, 0.0], [2.1632, 1.2489, 0.0], [0.0, 0.0, 30.0]], "fractional_positions": {"N": "0.0000 0.0000 0.2276; 0.3333 0.3333 0.3369; 0.6667 0.6667 0.4457; 0.0000 0.0000 0.5543; 0.6667 0.6667 0.6631; 0.3333 0.3333 0.7724", "B": "0.3333 0.3333 0.2277; 0.6667 0.6667 0.3369; 0.0000 0.0000 0.4457; 0.3333 0.3333 0.5543; 0.0000 0.0000 0.6631; 0.6667 0.6667 0.7723"}}, "run_times": ["r²SCAN+rVV10 relaxation in VASP, 3 runs (2 atoms): 38 to 73 s each on 8 vCPUs (AMD EPYC).", "r²SCAN+rVV10 relaxation in VASP (12 atoms): 792 s on 16 vCPUs (AMD EPYC).", "r²SCAN+rVV10 single point and bands in VASP (12 atoms): 267 s on 32 vCPUs (AMD EPYC).", "rev-vdW-DF2 relaxation in VASP, 2 runs (2 atoms): 42 to 56 s each on 8 vCPUs (AMD EPYC).", "rev-vdW-DF2 relaxation in VASP (12 atoms): 435 s on 16 vCPUs (AMD EPYC).", "rev-vdW-DF2 single point and bands in VASP (12 atoms): 130 s on 16 vCPUs (AMD EPYC).", "rev-vdW-DF2 single point and bands with spin–orbit coupling in VASP (12 atoms): 519 s on 32 vCPUs (AMD EPYC).", "optB86b-vdW relaxation in VASP, 2 runs (2 atoms): 42 to 58 s each on 8 vCPUs (AMD EPYC).", "optB86b-vdW relaxation in VASP (12 atoms): 348 s on 16 vCPUs (AMD EPYC).", "optB86b-vdW single point and bands in VASP (12 atoms): 208 s on 16 vCPUs (AMD EPYC).", "LDA relaxation in VASP, 2 runs (2 atoms): 17 to 36 s each on 8 vCPUs (AMD EPYC).", "LDA relaxation in VASP (12 atoms): 441 s on 16 vCPUs (AMD EPYC).", "LDA single point and bands in VASP (12 atoms): 108 s on 16 vCPUs (AMD EPYC).", "r²SCAN+rVV10 single points with spin in VASP (12 atoms): 616 s on 16 vCPUs (Intel Xeon).", "r²SCAN+rVV10 single points of the layers, together and alone, in VASP (12 atoms): 421 s on 16 vCPUs (Intel Xeon).", "HSE06-D3(BJ) single point in VASP (12 atoms): 320 s on 32 vCPUs (AMD EPYC)."]}